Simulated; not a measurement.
{"formula": "Rb2Ba2US6", "space_group": "C2/m", "property": "relaxed structure and formation energy", "method": {"name": "r²SCAN+rVV10", "program": "dft", "known_error": "On compounds of Pa to Cm in our tests, with or without rVV10, it missed over 50 measured formation enthalpies by 0.07 to 0.08 eV per atom and 147 volumes by 2.2% on average. Its competing phases and elements may have used any of our builds. Put on one zero, their energies agreed within 0.13 meV per atom in nine of ten, but about one magnetic run in fifty ended in another state."}, "notes": ["A learned potential took the relaxation's first steps, and DFT finished it. No distortion of lower symmetry was looked for, except any that an order of spins or orbitals brings, so the crystal may be unstable against one.", "The values with spin–orbit coupling rest on a further run, with no atom moved. All the others leave it out. With Pa to Cm we haven't tested the coupling's effect on the formation energy against measurement, and it can differ much between functionals and between programs.", "The hull is built from a list of measured and predicted phases of these elements, in the same method. Most of those were relaxed by a learned potential and then loosely by DFT, which in a few left the potential's cell as it was.", "In our tests the cohesive energies of Th to Cm missed by up to 1 eV per atom.", "A label such as S1 counts that element's sites, in the structure's order.", "The formation energy is relative to bcc Rb, bcc Ba, α-U and orthorhombic S₈.", "Our list of phases has no other structure of this formula, so none was compared.", "Uranium has no stable isotope, so this crystal is radioactive.", "The gap in r²SCAN+rVV10 is typically 20 to 30% too narrow, by our tests.", "With spin–orbit coupling a gap in r²SCAN+rVV10 is usually too narrow, so it needn't be nearer the real one than the gap without."], "values": {"formation_energy_eV_per_atom": -1.812, "energy_above_hull_meV_per_atom": 66, "cohesive_energy_eV_per_atom": 4.59, "band_gap_eV": 1.23, "gap_is_direct": true, "least_direct_gap_eV": 1.23, "density_g_per_cm3": 3.91, "volume_Å3_per_atom": 33.84, "magnetic_order": "none", "formation_energy_with_spin_orbit_eV_per_atom": -1.829, "band_gap_with_spin_orbit_eV": 1.07, "least_direct_gap_with_spin_orbit_eV": 1.1, "dimensions_of_bonding": 3, "is_polar": false, "nearest_neighbours_Å": {"U–S": 2.56, "Ba–S": 3.1, "Rb–S": 3.3}, "neighbours": {"Rb": "6 S (2 at 3.30, 2 at 3.34 and 2 at 3.56 Å) [RbS₆ octahedron, angles 67 to 103°]", "Ba": "6 S (2 at 3.10, 2 at 3.12 and 2 at 3.16 Å) [BaS₆ octahedron, angles 70 to 103°]", "U": "6 S (2 at 2.56 and 4 at 2.58 Å) [US₆ octahedron]", "S1": "1 U at 2.56 Å, 2 Ba at 3.12 Å and 2 Rb at 3.30 Å", "S2": "1 U at 2.58 Å, 2 Ba at 3.10 and 3.16 Å and 2 Rb at 3.34 and 3.56 Å"}, "lowest_mixture_of_other_formulas": [{"formula": "Rb3Ba2US6", "space_group": "C2/m", "share_of_atoms": 0.727, "formation_energy_eV_per_atom": -1.914, "structure_is_from": "Alexandria"}, {"formula": "Ba2US6", "space_group": "P4_2/nmc", "share_of_atoms": 0.273, "formation_energy_eV_per_atom": -1.781, "structure_is_from": "the Materials Project"}], "energy_above_that_mixture_meV_per_atom": 66}, "structure": {"cell": {"a": 7.744, "b": 12.823, "c": 7.937, "beta": 109.13}, "sites": [["Rb", "4g", 0, 0.1782, 0], ["Ba", "4h", 0, 0.3381, 0.5], ["U", "2c", 0, 0, 0.5], ["S", "4i", 0.2019, 0, 0.3009], ["S", "8j", 0.2059, 0.1425, 0.6954]], "relaxed_in": "r²SCAN+rVV10", "before_relaxation": {"source": "a calculated one from the Alexandria database", "space_group": "C2/m", "cell": {"a": 7.806, "b": 12.978, "c": 8.133, "beta": 108.03}, "sites": [["Rb", "4g", 0, 0.1701, 0], ["Ba", "4h", 0, 0.3371, 0.5], ["U", "2c", 0, 0, 0.5], ["S", "4i", 0.2064, 0, 0.3063], ["S", "8j", 0.2003, 0.1417, 0.6903]]}}, "notes_on_the_results": {"notes": ["Through its 6 S, Ba shares edges with 3 Ba and 3 U. Through its 6 S, U shares edges with 6 Ba. That count leaves out Rb.", "No moments survive from a start with parallel spins.", "The band gap is direct, at the zone-boundary point k = (0.5, 0.5, −0.5). The conduction bands are as low at the zone-boundary point k = (0, 1, 0.5), to within 0.01 eV. Here k is in the reciprocal axes of the conventional cell."]}, "run_times": {"relaxation_and_ground_state": ["The learned potential PET-OMat, first guess at the structure, which DFT may not use (11 atoms): 9 s on 4 vCPUs (AMD EPYC).", "r²SCAN+rVV10 single point, 2 runs (11 atoms, 3×3×3 k-mesh): 7 s and 29 s (spin-polarised) on 4 vCPUs (Intel Xeon).", "r²SCAN+rVV10 single point (11 atoms, 96 k-points): 9 s on 16 vCPUs (Intel Xeon).", "r²SCAN+rVV10 relaxation (11 atoms, 3×3×3 k-mesh, 7 steps): 64 s on 16 vCPUs (Intel Xeon).", "r²SCAN+rVV10 single point with band energies, 3 runs (11 atoms, 3×3×3 k-mesh): from 4 s (bands at 30 k-points) to 12 s (bands at 73 k-points) on 16 vCPUs, summing to 26 s.", "r²SCAN+rVV10+SOC single point with band energies, 2 runs (11 atoms, 3×3×3 k-mesh): 12 s (bands at 10 k-points) and 19 s (with a search for the band edges over many further k-points) on 16 vCPUs (Intel Xeon).", "Together these used 38 vCPU-minutes."]}}